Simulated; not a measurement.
{"formula": "CeOI2", "space_group": "R3m", "property": "orbital make-up of the electronic states", "method": {"name": "r²SCAN+rVV10, with Löwdin's projections of the states", "program": "our DFT code", "known_error": "In our tests on 61 crystals, our DFT code and VASP agreed within 0.05 eV on a centre and 1 point on a share nine times in ten, but another choice of orbitals often changes a share by 10 to 60% of itself, and typically moves a centre by 0.1 eV, or by 0.3 for an early metal's d and 0.7 for a metal's p."}, "notes": ["Our DFT code projects the states on free atoms' orbitals, made orthogonal by Löwdin's method, and our own script averages over energy, so counts and shares are approximate.", "A shell's centre is the mean energy of the middle 80% of its filled states, over all its element's atoms, and its marks are the means around their 10% and 90% points. Its count includes its share of the bonds, so a formally empty shell has one too.", "What a shell has below the lowest energy that is counted, as in the 2s bands of N, O and F, is left out, so its count can be short.", "Energies are from the valence-band top, and states are counted down to −12 eV. A shell may have gaps between its marks, so its centre is a mean and needn't be a level. Weight in a distant band can pull a mark far out, and the centre too.", "The shares of the highest filled and the lowest empty state are means over any states that are degenerate with them. Those within 0.3 eV can differ, since a flatter band nearby can outweigh that state.", "The rest of the states lies in shells that aren't named, such as most elements' outer s, or in no orbital, as between the atoms. Most metals' empty p shells aren't projected on, so their neighbours' counts and shares take in part of that weight.", "The d shell of Ce is wide enough to take in part of the neighbours' states, so its weight in the filled states can be too high.", "These states are calculated without spin–orbit coupling, which would split Ce 4f and I 5p, and could mix or swap the make-up of the band edges.", "The remaining notes are on the crystal's structure and ground state.", "With spin–orbit coupling a gap in r²SCAN+rVV10 is usually too narrow, so it needn't be nearer the real one than the gap without."], "caution": "The crystal's structure or ground state is in some doubt; see the notes after the results.", "structure": {"cell": {"a": 3.932, "c": 24.424}, "sites": [["Ce", "3a", 0, 0, 0], ["O", "3a", 0, 0, 0.3333], ["I", "3a", 0, 0, 0.57], ["I", "3a", 0, 0, 0.7633]], "relaxed_in": "r²SCAN+rVV10", "starting_structure": "a calculated one from the Alexandria database"}, "values": {"filled_shells": {"Ce 5d": {"electrons_per_atom": 1.6, "centre_eV": -3.46, "lower_mark_eV": -4.7, "upper_mark_eV": -1.4}, "Ce 4f": {"electrons_per_atom": 1.0, "centre_eV": -1.87, "lower_mark_eV": -4.0, "upper_mark_eV": -0.7}, "O 2p": {"electrons_per_atom": 4.6, "centre_eV": -3.63, "lower_mark_eV": -4.6, "upper_mark_eV": -1.6}, "I 5p": {"electrons_per_atom": 5.1, "centre_eV": -1.99, "lower_mark_eV": -3.6, "upper_mark_eV": -0.8}}, "shares_within_0.3_eV_of_the_valence_band_top_percent": {"I 5p": 79, "Ce 4f": 15, "O 2p": 4, "the rest": 1}, "shares_within_0.3_eV_of_the_conduction_band_bottom_percent": {"Ce 4f": 95, "I 5p": 4, "Ce 5d": 1}, "shares_of_the_highest_filled_state_percent": {"I 5p": 77, "Ce 4f": 18, "O 2p": 4, "the rest": 1}, "shares_of_the_lowest_empty_state_percent": {"Ce 4f": 93, "Ce 5d": 5, "I 5p": 2, "the rest": 1}}, "ground_state": {"method": "r²SCAN+rVV10", "program": "our DFT code", "energy_above_hull_meV_per_atom": 30, "magnetic_order": "none"}, "notes_on_the_results": {"notes": ["The remaining notes are on the crystal's structure and ground state.", "The crystal's relaxation began in space group Cm with 4 atoms in the primitive cell, and ended within 0.03 Å of the higher symmetry of space group R3m.", "In r²SCAN+rVV10, a gap as narrow as this crystal's is often half the real one, or less.", "Spin–orbit coupling takes the ground state's density of states at the Fermi level from 0.00 to 0.76 per eV per atom."]}, "run_times": {"this_property": ["Our DFT code, r²SCAN+rVV10 single point with density of states (4 atoms, 9×9×9 k-mesh, 17×17×17 k-mesh for the density of states): 50 s on 16 vCPUs (Intel Xeon)."]}}